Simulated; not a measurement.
{"series": "HCOO* → HCO* + O*, on the clean faces of conductors", "what_changes": "the face", "about": "These values are gathered from the members' own records, and the series may have further members that aren't given here. A pair of members is compared in the methods that have both. The methods disagree on it if two put it in opposite orders, each by more than any stated margin, and it's otherwise too close to tell if one is within that margin. Signs are counted likewise. A percentage is null where the mean size is within the margin. Agreement between methods doesn't show that they're right.", "quantities": [{"quantity": "the reaction's energy, in eV", "methods_and_checks": ["Plane-wave PAW DFT. rev-vdW-DF2 made the structures and vibrations, from starts that learned potentials proposed, and r²SCAN+rVV10, optB88-vdW and RPBE are single points on those structures. optB88-vdW is close kin to rev-vdW-DF2, so their agreement shows little, and RPBE has no dispersion, so it binds large fragments too weakly. A star marks what is adsorbed. Each fragment is alone in its cell on a clean face, where a film that grows is crowded and rough. Energies are electronic, with no zero-point energy unless they say so. Against 9 binding energies of H, O and small molecules on Ru, Rh and Ir, derived from measurements, the mean absolute error was 0.33 eV (29% of the mean size) in rev-vdW-DF2, 0.49 (43%) in r²SCAN+rVV10, 0.33 (29%) in optB88-vdW and 0.29 (25%) in RPBE. In rev-vdW-DF2, all of them were too strong. RPBE's error is mostly that of NH₃ and two alkanes, which it binds too weakly or not at all. In rev-vdW-DF2, 7 differences between them of over 0.2 eV (0.61 on average) were 25% off, and 100% had the right sign. So rev-vdW-DF2 missed our pass mark (0.2 eV and 25%, with differences under 50% off and 85% right in sign). Trends between faces are barely tested. No measured case had a halogen, a precursor or a large ligand, or was on Mo or a compound."], "members": [{"member": "Co(0001)", "rev-vdW-DF2": 0.15, "r²SCAN+rVV10": 0.22, "optB88-vdW": 0.22, "RPBE": 0.51}, {"member": "Cu(111)", "rev-vdW-DF2": 1.8, "r²SCAN+rVV10": 1.69, "optB88-vdW": 1.8, "RPBE": 1.99}, {"member": "Ir(100)", "rev-vdW-DF2": 0.08, "r²SCAN+rVV10": 0.02, "optB88-vdW": 0.15, "RPBE": 0.38}, {"member": "Ir(111)", "rev-vdW-DF2": 0.47, "r²SCAN+rVV10": 0.48, "optB88-vdW": 0.5, "RPBE": 0.61}, {"member": "Ir(211)", "rev-vdW-DF2": 0.02, "r²SCAN+rVV10": 0.02, "optB88-vdW": 0.03, "RPBE": 0.07}, {"member": "Mo(110)", "rev-vdW-DF2": -1.48, "r²SCAN+rVV10": -1.56, "optB88-vdW": -1.5, "RPBE": -1.43}, {"member": "Mo(111)", "rev-vdW-DF2": -0.33, "r²SCAN+rVV10": -0.32, "optB88-vdW": -0.25, "RPBE": -0.05}, {"member": "Mo(321)", "rev-vdW-DF2": -1.2, "r²SCAN+rVV10": -1.34, "optB88-vdW": -1.14, "RPBE": -0.81}, {"member": "Ni(111)", "rev-vdW-DF2": 0.29, "r²SCAN+rVV10": 0.49, "optB88-vdW": 0.35, "RPBE": 0.59}, {"member": "Pt(111)", "rev-vdW-DF2": 0.76, "r²SCAN+rVV10": 0.73, "optB88-vdW": 0.76, "RPBE": 0.8}, {"member": "Rh(100)", "rev-vdW-DF2": -0.02, "r²SCAN+rVV10": -0.17, "optB88-vdW": 0.06, "RPBE": 0.38}, {"member": "Rh(111)", "rev-vdW-DF2": 0.29, "r²SCAN+rVV10": 0.28, "optB88-vdW": 0.36, "RPBE": 0.52}, {"member": "Rh(211)", "rev-vdW-DF2": 0.4, "r²SCAN+rVV10": 0.3, "optB88-vdW": 0.52, "RPBE": 0.84}, {"member": "Ru(0001)", "rev-vdW-DF2": -0.17, "r²SCAN+rVV10": -0.22, "optB88-vdW": -0.09, "RPBE": 0.13}, {"member": "Ru(10-11)", "rev-vdW-DF2": -0.68, "r²SCAN+rVV10": -0.75, "optB88-vdW": -0.57, "RPBE": -0.29}, {"member": "Ru(10-15)", "rev-vdW-DF2": -0.19, "r²SCAN+rVV10": -0.27, "optB88-vdW": -0.03, "RPBE": 0.26}, {"member": "W(110)", "rev-vdW-DF2": -1.67, "r²SCAN+rVV10": -1.82, "optB88-vdW": -1.65, "RPBE": -1.67}], "agreement": {"margin": 0.05, "all methods but RPBE": {"on_each_member's_sign": {"agree": 13, "disagree": 1, "too_close_to_tell": 3}, "on_each_pair's_order": {"agree": 126, "disagree": 1, "too_close_to_tell": 9}}, "all methods": {"on_each_member's_sign": {"agree": 11, "disagree": 3, "too_close_to_tell": 3}, "on_each_pair's_order": {"agree": 121, "disagree": 5, "too_close_to_tell": 10}}, "r²SCAN+rVV10 against rev-vdW-DF2": {"on_each_member's_sign": {"agree": 14, "disagree": 0, "too_close_to_tell": 3}, "on_each_pair's_order": {"agree": 127, "disagree": 1, "too_close_to_tell": 8}, "mean_difference": -0.0435, "mean_absolute_difference_as_percent_of_the_mean_size": 13.2, "mean_absolute_difference_in_changes_between_members_as_percent_of_their_mean_size": 10.3}, "optB88-vdW against rev-vdW-DF2": {"on_each_member's_sign": {"agree": 14, "disagree": 0, "too_close_to_tell": 3}, "on_each_pair's_order": {"agree": 132, "disagree": 0, "too_close_to_tell": 4}, "mean_difference": 0.0588, "mean_absolute_difference_as_percent_of_the_mean_size": 10.4, "mean_absolute_difference_in_changes_between_members_as_percent_of_their_mean_size": 5.8}, "RPBE against rev-vdW-DF2": {"on_each_member's_sign": {"agree": 12, "disagree": 2, "too_close_to_tell": 3}, "on_each_pair's_order": {"agree": 126, "disagree": 3, "too_close_to_tell": 7}, "mean_difference": 0.254, "mean_absolute_difference_as_percent_of_the_mean_size": 43.1, "mean_absolute_difference_in_changes_between_members_as_percent_of_their_mean_size": 18.7}}}, {"quantity": "the barrier, as the rise from the reactants to the highest of them, the top and the products, in eV", "methods_and_checks": ["Plane-wave PAW DFT. rev-vdW-DF2 made the structures and vibrations, from starts that learned potentials proposed, and r²SCAN+rVV10, optB88-vdW and RPBE are single points on those structures. optB88-vdW is close kin to rev-vdW-DF2, so their agreement shows little, and RPBE has no dispersion, so it binds large fragments too weakly. A star marks what is adsorbed. Each fragment is alone in its cell on a clean face, where a film that grows is crowded and rough. Energies are electronic, with no zero-point energy unless they say so. Against 15 barriers of small molecules on Ru, Rh, Ir and NiAl, derived from measurements (three are those of functionals that match molecular beams, one of them RPBE), the mean absolute error was 0.41 eV (46% of the mean size) in rev-vdW-DF2, 0.50 (55%) in r²SCAN+rVV10, 0.35 (39%) in optB88-vdW and 0.16 (18%) in RPBE. On average rev-vdW-DF2 put the 7 from the gas 0.56 eV (77%) too low, the 5 splittings on the surface 0.29 eV (31%) too low and the 3 recombinations 0.28 eV (22%) too high. In rev-vdW-DF2, 29 differences between them of over 0.2 eV (0.87 on average) were 58% off, and 86% had the right sign. So rev-vdW-DF2 missed our pass mark (0.2 eV and 25%, with differences under 50% off and 85% right in sign). RPBE met it. Trends between faces are barely tested. No measured case had a halogen, a precursor or a large ligand, or was on Mo or a silicide."], "members": [{"member": "Co(0001)", "rev-vdW-DF2": 0.84, "r²SCAN+rVV10": 0.85, "optB88-vdW": 0.89, "RPBE": 1.14}, {"member": "Cu(111)", "rev-vdW-DF2": 1.98, "r²SCAN+rVV10": 1.92, "optB88-vdW": 1.99, "RPBE": 2.23}, {"member": "Ir(100)", "rev-vdW-DF2": 0.71, "r²SCAN+rVV10": 0.73, "optB88-vdW": 0.75, "RPBE": 0.95}, {"member": "Ir(111)", "rev-vdW-DF2": 1.42, "r²SCAN+rVV10": 1.46, "optB88-vdW": 1.47, "RPBE": 1.63}, {"member": "Ir(211)", "rev-vdW-DF2": 1.34, "r²SCAN+rVV10": 1.38, "optB88-vdW": 1.37, "RPBE": 1.56}, {"member": "Mo(110)", "rev-vdW-DF2": 0.23, "r²SCAN+rVV10": 0.26, "optB88-vdW": 0.19, "RPBE": 0.19}, {"member": "Mo(111)", "rev-vdW-DF2": 0.73, "r²SCAN+rVV10": 0.85, "optB88-vdW": 0.74, "RPBE": 0.83}, {"member": "Mo(321)", "rev-vdW-DF2": 0.37, "r²SCAN+rVV10": 0.39, "optB88-vdW": 0.42, "RPBE": 0.86}, {"member": "Ni(111)", "rev-vdW-DF2": 1.04, "r²SCAN+rVV10": 1.07, "optB88-vdW": 1.09, "RPBE": 1.34}, {"member": "Pt(111)", "rev-vdW-DF2": 1.56, "r²SCAN+rVV10": 1.59, "optB88-vdW": 1.59, "RPBE": 1.79}, {"member": "Rh(100)", "rev-vdW-DF2": 0.89, "r²SCAN+rVV10": 0.9, "optB88-vdW": 0.92, "RPBE": 1.16}, {"member": "Rh(111)", "rev-vdW-DF2": 1.15, "r²SCAN+rVV10": 1.17, "optB88-vdW": 1.21, "RPBE": 1.4}, {"member": "Rh(211)", "rev-vdW-DF2": 1.43, "r²SCAN+rVV10": 1.51, "optB88-vdW": 1.44, "RPBE": 1.72}, {"member": "Ru(0001)", "rev-vdW-DF2": 0.9, "r²SCAN+rVV10": 0.94, "optB88-vdW": 0.96, "RPBE": 1.13}, {"member": "Ru(10-11)", "rev-vdW-DF2": 0.76, "r²SCAN+rVV10": 0.76, "optB88-vdW": 0.83, "RPBE": 1.13}, {"member": "Ru(10-15)", "rev-vdW-DF2": 1.16, "r²SCAN+rVV10": 1.16, "optB88-vdW": 1.22, "RPBE": 1.64}, {"member": "W(110)", "note": "The saddle's mode hardly changes the reacting C–O distance, so it's mainly another motion, such as a turn, a slide or an approach to the slab. On a rigid slab the saddle has no imaginary mode, so its lowest one is left out of the rates.", "rev-vdW-DF2": 0.19, "r²SCAN+rVV10": 0.24, "optB88-vdW": 0.17, "RPBE": 0.12}], "agreement": {"margin": 0.05, "all methods but RPBE": {"on_each_member's_sign": {"agree": 17, "disagree": 0}, "on_each_pair's_order": {"agree": 126, "disagree": 1, "too_close_to_tell": 9}}, "all methods": {"on_each_member's_sign": {"agree": 17, "disagree": 0}, "on_each_pair's_order": {"agree": 119, "disagree": 3, "too_close_to_tell": 14}}, "r²SCAN+rVV10 against rev-vdW-DF2": {"on_each_member's_sign": {"agree": 17, "disagree": 0}, "on_each_pair's_order": {"agree": 126, "disagree": 0, "too_close_to_tell": 10}, "mean_difference": 0.0282, "mean_absolute_difference_as_percent_of_the_mean_size": 3.6, "mean_absolute_difference_in_changes_between_members_as_percent_of_their_mean_size": 7.0}, "optB88-vdW against rev-vdW-DF2": {"on_each_member's_sign": {"agree": 17, "disagree": 0}, "on_each_pair's_order": {"agree": 128, "disagree": 0, "too_close_to_tell": 8}, "mean_difference": 0.0324, "mean_absolute_difference_as_percent_of_the_mean_size": 4.0, "mean_absolute_difference_in_changes_between_members_as_percent_of_their_mean_size": 6.0}, "RPBE against rev-vdW-DF2": {"on_each_member's_sign": {"agree": 17, "disagree": 0}, "on_each_pair's_order": {"agree": 121, "disagree": 1, "too_close_to_tell": 14}, "mean_difference": 0.242, "mean_absolute_difference_as_percent_of_the_mean_size": 26.0, "mean_absolute_difference_in_changes_between_members_as_percent_of_their_mean_size": 28.4}}}]}